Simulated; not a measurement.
{"formula": "PrAlO3", "space_group": "R-3c", "property": "relaxed structure and ground state", "method": {"name": "r²SCAN+D3", "program": "our DFT code", "in_general": "The crystal is relaxed with density functional theory in our DFT code, a plane-wave PAW code, using r²SCAN+D3, with spin. That is r²SCAN, a meta-GGA functional, with the D3(BJ) correction for dispersion forces. DFT starts from a learned potential's guess (PET-MAD or PET-OMat) where that lies near the starting structure, and from the starting structure too where the guess goes far. A few collinear magnetic orders are tried wherever a moment survives, and the relaxation keeps the starting symmetry unless such an order lowers it. All this is at 0 K, for perfectly ordered crystals, without zero-point energy, spin–orbit coupling or a Hubbard U. D3 adds an attraction between pairs of atoms, whose strength goes by their elements and their numbers of neighbours. It is used with Becke–Johnson damping and without its three-body term. D4 has one, but its pair terms differ too, since they depend on charges and have other fitted numbers. In the binding between layers, chains or molecules, that difference outweighed the triples in about half of 38 crystals that we compared. For some elements the pairs' strength can change abruptly with the number of neighbours, which put steps of up to 75 meV per atom in the energies of their measured crystals as we scaled the cells. Such steps turned up with Cr, Mn, Fe, Co, Ni, Ge, Mo, Tc, Ru, Pd, In, Sn, W, Re, Tl and Pb, though seldom with some of them.", "caveats": ["Holding 4f in the core leaves false steps in formation energy. Beyond La's own error against measurement, our sesquioxides in plain r²SCAN are bound too weakly by 0.4 eV for each Pr, 0.25 for Nd and 0.1 for Sm, and too strongly by up to 0.1 for Tb to Er and 0.2 for Tm.", "The steps are smaller in alloys. The energy above competing phases mostly cancels these steps. A frozen 4f shell overstates the lanthanides' contraction. In our r²SCAN tests against measured cells, insulators' volumes were typically 2% too large with Pr or Nd and 1 to 2% too small with Dy to Tm, against 0.5% too large with Y, La or Lu.", "Our PAW files hold the 4f electrons of Pr in the core, as those of a trivalent ion, so its 4f moments and levels are left out unless a method treats that shell by name."]}, "notes": ["Pr is calculated as trivalent, with its 4f electrons held in the core, so their moment and levels are left out. Its PAW file is pslibrary's, regenerated by Quantum ESPRESSO 7.5's atomic code with an added f projector that was set by agreement with VASP.", "Holding 4f in the core leaves false steps in formation energy. Beyond La's own error against measurement, our sesquioxides in plain r²SCAN are bound too weakly by 0.4 eV for each Pr, 0.25 for Nd and 0.1 for Sm, and too strongly by up to 0.1 for Tb to Er and 0.2 for Tm. Gd's and Lu's, with 4f in the valence, are 0.15 and 0.2 too weak on that scale. The steps are smaller in alloys. The energy above competing phases mostly cancels these steps. A frozen 4f shell overstates the lanthanides' contraction. In our r²SCAN tests against measured cells, insulators' volumes were typically 2% too large with Pr or Nd and 1 to 2% too small with Dy to Tm, against 0.5% too large with Y, La or Lu."], "structure": {"cell": {"a": 5.336, "c": 12.957}, "sites": [["Pr", "6a", 0, 0, 0.25], ["Al", "6b", 0, 0, 0], ["O", "18e", 0.4597, 0, 0.25]], "relaxed_in": "r²SCAN+D3", "starting_structure": "a calculated one from the Materials Project", "before_relaxation": {"space_group": "R-3c", "cell": {"a": 5.348, "c": 12.972}, "sites": [["Pr", "6a", 0, 0, 0.25], ["Al", "6b", 0, 0, 0], ["O", "18e", 0.4575, 0, 0.25]]}}, "values": {"volume_Å3_per_atom": 10.65, "density_g_per_cm3": 6.73, "formation_energy_eV_per_atom": -3.614, "band_gap_eV": 4.47, "least_direct_gap_eV": 4.51, "magnetic_order_without_4f_moments": "none"}, "notes_on_the_results": {"notes": ["Relaxed PrAlO₃: space group R-3c, 10 atoms in the primitive cell, 10.65 Å³ per atom, 6.73 g/cm³", "Neighbours: Pr has 12 O (3 at 2.45, 6 at 2.66 and 3 at 2.88 Å) [PrO₁₂ cuboctahedron]. Al has 6 O at 1.89 Å [AlO₆ octahedron]. O has 2 Al at 1.89 Å (167° apart) and 4 Pr (1 at 2.45, 2 at 2.66 and 1 at 2.88 Å). The shortest Pr–Al distance is 3.24 Å, Pr–Pr 3.76 Å and Al–Al 3.76 Å.", "Formation energy: −3.614 eV per atom, from double hcp Pr (space group P6_3/mmc), fcc Al (space group Fm-3m) and O₂ molecules.", "Magnetism: no moments survive from a start with parallel spins. Pr's 4f moment is left out, since its 4f electrons are held in the core.", "Band gap (r²SCAN+D3): 4.47 eV, indirect, from the zone-boundary point k = (0, 0.5, 1) to Γ. The least direct gap is 4.51 eV, at Γ. Here k is in the reciprocal axes of the conventional cell."]}, "run_times": {"this_calculation": ["Our DFT code, r²SCAN+D3 single point, 2 runs (10 atoms): 4 s (7×7×7 k-mesh) and 5 s (108 k-points, spin-polarised) on 4 vCPUs (AMD EPYC).", "Our DFT code, r²SCAN+D3 relaxation (10 atoms, 108 k-points, 6 steps): 8 s on 4 vCPUs (AMD EPYC).", "Our DFT code, r²SCAN+D3 single point with band energies, 2 runs (10 atoms, 108 k-points): 2 s (bands at 8 k-points) and 3 s (bands at 66 k-points) on 4 vCPUs (AMD EPYC).", "s-dftd3, D3 dispersion energies at several volumes (10 atoms): 1 s on 4 vCPUs (AMD EPYC).", "Together these used 92 vCPU-seconds."]}}